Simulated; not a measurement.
{"formula": "Rb4Ce3SmS8", "space_group": "R-3m", "property": "magnetic ground state among collinear orders", "method": {"name": "r²SCAN+rVV10", "program": "our DFT code", "known_error": "On compounds of Ce, Yb and the actinides in our tests, it told rightly whether a magnet has a net moment or is an antiferromagnet in 29 of 41, and gave moments to 30 of 43 that have no magnetic order. Its competing phases and elements may have used any of our builds. Put on one zero, their energies agreed within 0.13 meV per atom in nine of ten, but about one magnetic run in fifty ended in another state."}, "notes": ["The moments are spins alone, and a site's is that within a sphere whose radius is about 0.4 of its atom's shortest bond.", "Sm is calculated as trivalent, with its 4f electrons held in the core, so their moment and levels are left out. Its PAW file is pslibrary's, regenerated with an added f projector that was set by agreement with VASP.", "r²SCAN leaves the 4f electron of trivalent Ce at the Fermi level, which can make an insulator a metal. A partly filled 4f shell has several states in r²SCAN, and a calculation can end in one that is up to 0.1 eV per atom above the lowest. Sm's empty 4f level may really lie below the conduction band, and narrow the gap.", "Beside the open 4f shell of trivalent Ce, Eu or Yb, the gap in r²SCAN+rVV10 usually opens at the 4f levels, and was 4 to 8 times too narrow in our tests on five oxides.", "The moment on Ce is the spin alone, without the orbital moment, which opposes the spin and is usually larger."], "caution": "Some of these results are doubtful; see the notes after them.", "structure": {"cell": {"a": 8.432, "c": 22.818}, "sites": [["Rb", "3a", 0, 0, 0], ["Rb", "9e", 0.5, 0, 0], ["Ce", "9d", 0.5, 0, 0.5], ["Sm", "3b", 0, 0, 0.5], ["S", "6c", 0, 0, 0.2331], ["S", "18h", 0.1643, 0.8357, 0.5662]], "relaxed_in": "r²SCAN+rVV10", "starting_structure": "a calculated one from the Alexandria database"}, "values": {"magnetic_order_without_the_4f_moments_of_Sm": "ferrimagnetic", "kind_of_order_is_decided_in_this_method": false, "net_moment_without_the_4f_moments_of_Sm_μB_per_formula_unit": 1.0, "magnetisation_without_the_4f_moments_of_Sm_T": 0.025, "site_moments_without_the_4f_moments_of_Sm_μB": {"Ce": [0.99, -0.99]}, "list_of_orders": [{"order": "the ground state's order (spins opposed in 2/3 of the Ce–Ce pairs at 4.22 Å, 2/3 at 7.30 Å and 2/3 at 7.99 Å)", "energy_meV_per_magnetic_atom": -75}, {"order": "spins opposed in none of the Ce–Ce pairs at 4.22 Å, none at 7.30 Å and all at 7.99 Å", "energy_meV_per_magnetic_atom": -75}, {"order": "spins opposed in 2/3 of the Ce–Ce pairs at 4.22 Å, 1/3 at 7.30 Å and 2/3 at 7.99 Å", "energy_meV_per_magnetic_atom": -74}, {"order": "spins opposed in 2/3 of the Ce–Ce pairs at 4.22 Å, 1/3 at 7.30 Å and 1/3 at 7.99 Å", "energy_meV_per_magnetic_atom": -74}, {"order": "parallel spins", "energy_meV_per_magnetic_atom": 0}]}, "ground_state": {"method": "r²SCAN+rVV10", "program": "our DFT code", "energy_above_hull_meV_per_atom": 1}, "notes_on_the_results": {"notes": ["By their coarse meshes of k-points, the list's energies can be several meV off.", "The magnetic order is undecided, since the lowest states are too close to rank with confidence. One of them has opposed spins and no net moment, and the values are for another. Spins are opposed in 2/3 of the Ce–Ce pairs at 4.22 Å.", "This is the lowest state found from six collinear starts. The list's distances and energies, per Ce, are from rougher runs with fewer k-points, on the structure relaxed from parallel spins. With the full k-points, and relaxed only where that promised a gain, this state lies 75 meV per Ce below parallel spins. Relaxing this order promised next to no gain, so its structure is the one to which the parallel start relaxed. The list leaves out the state without moments, which lies at +548.", "Started afresh as the opposed orders were, parallel spins lie at −75 meV per Ce too, with another filling of the orbitals. So the differences from parallel spins in the list aren't couplings of the spins, and the order is in doubt."]}}